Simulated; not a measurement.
{"formula": "CaZrPd2", "space_group": "P4/mmm", "property": "relaxed structure and formation energy", "method": {"name": "r²SCAN", "program": "dft", "known_error": "On alloys and other crystals with few anions or none in our tests, it missed measured formation enthalpies by 0.05 eV per atom and volumes by 1.5% on average. Its competing phases and elements may have used one too. Put on one zero, their energies agreed within 0.13 meV per atom in nine of ten, but about one magnetic run in fifty ended in another state."}, "notes": ["A learned potential took the relaxation's first steps, and DFT finished it. No distortion of lower symmetry was looked for, except any that an order of spins or orbitals brings, so the crystal may be unstable against one.", "The hull is built from a list of measured and predicted phases of these elements, in the same method. Most of those were relaxed by a learned potential and then loosely by DFT, which in a few left the potential's cell as it was.", "In our tests the cohesive energies of 22 transition metals missed by 0.4 eV per atom on average, and a compound carries its elements' errors in proportion.", "The states at the Fermi level are averaged over about 0.1 eV."], "values": {"formation_energy_eV_per_atom": -0.688, "energy_above_hull_meV_per_atom": 1, "cohesive_energy_eV_per_atom": 4.68, "band_gap_eV": 0.0, "states_at_fermi_level_per_eV_per_atom": 0.63, "unenhanced_sommerfeld_coefficient_mJ_per_K2_per_mol_of_atoms": 1.48, "density_g_per_cm3": 6.93, "volume_Å3_per_atom": 20.61, "magnetic_order": "none", "dimensions_of_bonding": 3, "is_polar": false, "nearest_neighbours_Å": {"Zr–Pd": 2.81, "Ca–Pd": 3.2}, "neighbours": {"Ca": "8 Pd at 3.20 Å, 4 Ca at 3.39 Å and 2 Zr at 3.58 Å", "Zr": "8 Pd at 2.81 Å, 4 Zr at 3.39 Å and 2 Ca at 3.58 Å", "Pd": "4 Zr at 2.81 Å, 5 Pd (1 at 2.92 and 4 at 3.39 Å) and 4 Ca at 3.20 Å"}, "lowest_mixture_of_other_formulas": [{"formula": "Zr7Pd10", "space_group": "Cmce", "share_of_atoms": 0.472, "formation_energy_eV_per_atom": -0.75, "structure_is_by_analogy": true}, {"formula": "Ca3Pd2", "space_group": "R-3", "share_of_atoms": 0.417, "formation_energy_eV_per_atom": -0.621, "structure_is_from": "the Materials Project"}, {"formula": "ZrPd", "space_group": "Cmcm", "share_of_atoms": 0.111, "formation_energy_eV_per_atom": -0.68, "structure_is_from": "the Materials Project"}], "energy_above_that_mixture_meV_per_atom": 1}, "structure": {"cell": {"a": 3.395, "c": 7.153}, "sites": [["Ca", "1a", 0, 0, 0], ["Zr", "1b", 0, 0, 0.5], ["Pd", "2h", 0.5, 0.5, 0.296]], "relaxed_in": "r²SCAN", "before_relaxation": {"source": "a calculated one from the Open Quantum Materials Database", "space_group": "P4/mmm", "cell": {"a": 3.414, "c": 7.138}, "sites": [["Ca", "1a", 0, 0, 0], ["Zr", "1b", 0, 0, 0.5], ["Pd", "2h", 0.5, 0.5, 0.2932]]}}, "notes_on_the_results": {"notes": ["The formation energy is relative to fcc Ca, ω-Zr (lower in r²SCAN than its usual form) and fcc Pd (ferromagnetic in r²SCAN, unlike the real metal; the moments lower it by about 10 meV per atom).", "Learned potentials relaxed some other structures of this formula and put them higher, and DFT didn't calculate them. The nearest is in space group Fm-3m, and is estimated to lie about 145 meV per atom higher.", "The relaxed crystal is itself among the listed phases, one from OQMD.", "No lower state came from starting with parallel or opposed spins."]}, "run_times": {"relaxation_and_ground_state": ["The learned potential PET-MAD, first guess at the structure, which DFT may not use (4 atoms): 16 s on 4 vCPUs (Intel Xeon).", "r²SCAN single point, 16 runs: from 6 s (4 atoms, 384 k-points, light settings) to 33 s (8 atoms, 243 k-points, spin-polarised, light settings) on 4 vCPUs (AMD EPYC), summing to 3.6 min.", "r²SCAN relaxation (4 atoms, 486 k-points, 5 steps): 25 s on 4 vCPUs (AMD EPYC).", "r²SCAN relaxation (4 atoms, 2,560 k-points, 5 steps): 16 s on 16 vCPUs (AMD EPYC).", "r²SCAN single point with band energies (4 atoms, 512 k-points, bands at 228 k-points): 12 s on 4 vCPUs (AMD EPYC).", "Together these used 22 vCPU-minutes."]}}